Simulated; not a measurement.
{"formula": "AuSn3Sb2", "space_group": "Immm", "property": "Bader charges", "method": {"name": "r²SCAN+rVV10, with Bader's analysis of the density", "program": "our DFT code", "known_error": "In our tests on over 100 crystals, our DFT code's and VASP's mean charges of an element differed by 0.01 e in the median, and by about 0.3 e at most, in perchlorates, where our DFT code's match a calculation with all the electrons."}, "notes": ["Sites are numbered by element in the order of the structure's list, and are given only where an element's atoms differ by 0.05 e or more.", "A Bader charge is not an oxidation state: in a salt it's usually smaller, and in an alloy it also counts how the atoms share the space.", "Our own script averages the atoms' charges, and gives any maximum of the density on a bond between two like atoms of a non-metal or metalloid to those atoms.", "Electrons between the atoms, as in an electride, count as an atom's unless the density has a maximum there.", "The values leave out spin–orbit coupling."], "values": {"mean_charges_e": {"Au": -0.64, "Sn": 0.4, "Sb": -0.28}, "charges_of_unlike_sites_e": {"Sn1": 0.44, "Sn2": 0.38}, "mean_basin_volumes_Å3": {"Au": 25.7, "Sn": 23.6, "Sb": 28.7}}, "structure": {"cell": {"a": 3.305, "b": 5.239, "c": 17.789}, "sites": [["Au", "2a", 0, 0, 0], ["Sn", "2c", 0.5, 0.5, 0], ["Sn", "4i", 0, 0, 0.1541], ["Sb", "4i", 0, 0, 0.3269]], "relaxed_in": "r²SCAN+rVV10", "starting_structure": "a calculated one from the Alexandria database"}, "ground_state": {"method": "r²SCAN+rVV10", "program": "our DFT code", "energy_above_hull_meV_per_atom": 129, "magnetic_order": "none"}, "run_times": {"this_property": ["Our DFT code, r²SCAN+rVV10 single point with Bader charges (6 atoms, 560 k-points): 33 s on 4 vCPUs (Intel Xeon)."]}}